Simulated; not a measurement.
{"formula": "NiRh2Ir", "space_group": "I4/mmm", "property": "altermagnetism and spin splitting", "method": {"name": "r²SCAN", "program": "dft", "known_error": "Its classing of a given order agreed with a second analysis for all 137 antiferromagnets in our tests, so it is as sure as the calculated order and structure."}, "notes": ["In the calculated order, spins are opposed in half of the Ni–Ni pairs at 3.73 Å and in half at 4.60 Å. The real crystal's pattern can be another.", "The values leave out spin–orbit coupling.", "The remaining notes are on the crystal's structure and ground state.", "r²SCAN can give a metal moments that are too large, or that the real one lacks, and can choose the wrong order."], "values": {"is_altermagnet": false, "largest_spin_moment_within_a_sphere_μB": 0.67}, "structure": {"cell": {"a": 3.731, "c": 7.541}, "sites": [["Ni", "2a", 0, 0, 0], ["Rh", "4d", 0, 0.5, 0.25], ["Ir", "2b", 0, 0, 0.5]], "relaxed_in": "r²SCAN", "starting_structure": "a calculated one from the Alexandria database"}, "ground_state": {"method": "r²SCAN", "program": "dft", "energy_above_hull_meV_per_atom": 14, "magnetic_order": "antiferromagnetic"}, "notes_on_the_results": {"notes": ["It isn't an altermagnet, since a translation takes one spin's atoms to the other's, which makes the two spins' bands the same at every k-point. None of the orders that were searched is one."]}}